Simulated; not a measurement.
{"formula": "Sr5GaSi2", "space_group": "I4/mcm", "property": "Bader charges", "method": {"name": "r²SCAN, with Bader's analysis of the density", "program": "our DFT code", "known_error": "In our tests on over 100 crystals, our DFT code's and VASP's mean charges of an element differed by 0.01 e in the median, and by about 0.3 e at most, in perchlorates, where our DFT code's match a calculation with all the electrons."}, "notes": ["A Bader charge is not an oxidation state: in a salt it's usually smaller, and in an alloy it also counts how the atoms share the space.", "Our own script averages the atoms' charges, and gives any maximum of the density on a bond between two like atoms of a non-metal or metalloid to those atoms.", "Electrons between the atoms, as in an electride, count as an atom's unless the density has a maximum there."], "caution": "The crystal's structure or ground state is in some doubt; see the notes after the results.", "structure": {"cell": {"a": 8.155, "c": 16.178}, "sites": [["Sr", "4c", 0, 0, 0], ["Sr", "16l", 0.1781, 0.6781, 0.1377], ["Ga", "4a", 0, 0, 0.25], ["Si", "8h", 0.3936, 0.8936, 0]], "relaxed_in": "r²SCAN", "starting_structure": "a calculated one from the Alexandria database"}, "values": {"mean_charges_e": {"Sr": 1.23, "Ga": -2.41, "Si": -1.86}, "mean_basin_volumes_Å3": {"Sr": 24.4, "Ga": 64.6, "Si": 41.1}}, "ground_state": {"method": "r²SCAN", "program": "our DFT code", "energy_above_hull_meV_per_atom": 25, "magnetic_order": "antiferromagnetic", "kind_of_order_is_decided_in_this_method": false}, "notes_on_the_results": {"notes": ["The remaining notes are on the crystal's structure and ground state.", "The magnetic order is undecided, since the lowest states are too close to rank with confidence. DFT often gives a metal weak moments that the real one lacks, so this one's may not be real."]}, "run_times": {"this_property": ["Our DFT code, r²SCAN single point with Bader charges (32 atoms, 100 k-points, spin-polarised): 75 s on 16 vCPUs (AMD EPYC)."]}}